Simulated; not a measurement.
{"material": "monolayer ZrS₃ on CuZn(110)", "family": "contacts to monolayer semiconductors", "design": {"channel": "ZrS3", "contact": "CuZn", "face": null}, "system": "monolayer ZrS₃ on CuZn(110)", "channel": "ZrS₃", "contact": "CuZn", "contact_structure": "B2", "contact_face": "(110)", "method": "One unstrained sheet on a slab of the contact, relaxed in r²SCAN+rVV10 by our DFT code, with 0.1 eV of Gaussian smearing, from a structure that the learned potential PET-MAD had chosen and relaxed. The free sheet's HSE06 band edges, with spin–orbit shifts from r²SCAN in VASP, are placed by the electrostatic potential at the sheet's innermost atoms. The values are the cells' weighted mean.", "check_against_measurements": {"summary": "Against published spectra of 18 monolayers on clean conductors (such as those of Bruix et al.), hole barriers were 0.20 eV off (root mean square, and 0.64 at worst), and the change from one channel to another 0.13 eV off, while three monolayer transistors' electron barriers (Xing et al. and Liu et al.) were 0.16 to 0.63 eV under the calculated ones. The change from one contact to another is much less sure: in those spectra it was 0.23 eV off, no better than predicting no change (0.20), and in devices, mostly of thicker flakes that were calculated as one sheet, it was 0.34 eV off against 0.42, a gain that rests on one laboratory's series, with only 5 of 14 large calculated changes measured at half their size or more. One more measured contact gave no result, as its relaxation didn't settle. A later comparison, with one spectrum each of MoSSe, WSSe, PtTe₂, phosphorene, arsenene and PbI₂ (such as that of Sakano et al.), was worse: their hole barriers were 0.38 eV off (0.73 for phosphorene), and a change of channel 0.41 eV, against 0.73 for predicting none. Beyond those, only the dichalcogenides of Mo and W, PtSe₂, InSe and GaSe were compared. The other properties, the metallic compounds and most of the other contacts weren't.", "properties": {"electron barrier": {"bar": "missed, with an error of 0.23 eV in a change of contact in spectra, against 0.20 for predicting no change, though it met the bar in devices and, over all the spectra, for a change of channel", "least_change_taken_as_resolved": "0.45 eV"}, "hole barrier": {"bar": "missed, with an error of 0.23 eV in a change of contact in spectra, against 0.20 for predicting no change, though it met the bar in devices and, over all the spectra, for a change of channel", "least_change_taken_as_resolved": "0.45 eV"}}, "failed": {"a barrier's change between two contacts, against spectra": "an error in a change of 0.23 eV, against a bar of 0.40 and 0.20 for predicting no change, though it beat that against devices"}}, "limits": "This is an ideal, clean and static contact to an undoped sheet, unlike a metal that is evaporated straight onto one. The free sheet's edges are moved rigidly, which leaves out the contact's screening of the gap and the mixing of their states. Barriers read from transistors can be far lower. Only pure Fe, Co and Ni have spin, and no charge density wave is looked for, though a contact's free top layer can relax into one. The sheet can shift one thin slab's work function by up to about 0.3 eV.", "caution": "Some of these results are doubtful; see the notes after them.", "definitions": "The electron barrier is the sheet's conduction edge less the Fermi level, and the hole barrier the Fermi level less its valence edge. The spacing is between the two facing planes of atoms. The work of separation parts the two without letting either relax.", "free_sheet": {"structure": "ZrSe₃ type", "lattice_A": [3.635, 5.155], "ionisation_energy_eV": 6.634, "electron_affinity_eV": 4.61}, "values": {"electron_barrier_eV": 0.036, "hole_barrier_eV": 1.988, "work_function_of_slab_underside_eV": 4.803, "vacuum_level_change_on_adding_sheet_eV": -0.133, "rigid_work_of_separation_J_per_m2": 0.612, "spacing_between_outer_planes_A": 2.634}, "cells": [{"contact_thickness": "5 planes", "contact_strains": [0.0242, 0.0213], "area_A2": 37.47, "weight": 0.5, "values": {"electron_barrier_eV": 0.037, "hole_barrier_eV": 1.987, "work_function_of_slab_underside_eV": 4.802, "vacuum_level_change_on_adding_sheet_eV": -0.129, "rigid_work_of_separation_J_per_m2": 0.613, "spacing_between_outer_planes_A": 2.637}, "largest_force_eV_per_A": 0.03, "structure_from_learned_potential": {"cell_A": [[0.0, 5.155, 0.0], [-7.269, 0.0, 0.0], [0.0, 0.0, 30.723]], "symbols": ["Zr", "Zr", "S", "S", "S", "S", "S", "S", "Zr", "Zr", "S", "S", "S", "S", "S", "S", "Zn", "Zn", "Zn", "Cu", "Cu", "Cu", "Zn", "Zn", "Zn", "Cu", "Cu", "Cu", "Zn", "Zn", "Zn", "Cu", "Cu", "Cu", "Zn", "Zn", "Zn", "Cu", "Cu", "Cu", "Zn", "Zn", "Zn", "Cu", "Cu", "Cu"], "positions_A": [[-4.235, 0.868, 22.174], [-2.423, 3.438, 19.384], [-4.249, 2.261, 17.912], [-2.418, 1.894, 23.723], [-4.321, 4.318, 17.606], [-2.426, 4.972, 23.722], [-4.217, 3.456, 21.231], [-2.421, 6.014, 20.254], [-0.606, 0.847, 22.174], [1.213, 3.438, 19.43], [-0.523, 2.563, 17.599], [1.208, 1.894, 23.717], [-0.598, 4.618, 17.921], [1.217, 4.973, 23.718], [-0.624, 3.414, 21.23], [1.215, 6.014, 20.283], [-2.427, 3.437, 15.082], [0.006, -0.041, 15.176], [-4.855, 1.769, 15.18], [-2.425, 0.859, 15.085], [-0.028, 2.501, 15.227], [-4.821, 4.383, 15.227], [-3.635, 0.0, 13.176], [-1.212, 1.718, 13.176], [-6.058, 3.436, 13.176], [-3.635, 2.577, 13.12], [-1.212, 4.296, 13.12], [-6.058, 0.859, 13.12], [-4.846, 1.718, 11.099], [-2.423, 3.436, 11.099], [0.0, 0.0, 11.099], [-4.846, 4.296, 11.159], [-2.423, 0.859, 11.159], [0.0, 2.577, 11.159], [-6.058, 3.436, 9.128], [-3.635, 0.0, 9.128], [-1.212, 1.718, 9.128], [-6.058, 0.859, 9.077], [-3.635, 2.577, 9.077], [-1.212, 4.296, 9.077], [0.0, 0.0, 7.0], [-4.846, 1.718, 7.0], [-2.423, 3.436, 7.0], [0.0, 2.577, 7.128], [-4.846, 4.296, 7.128], [-2.423, 0.859, 7.128]]}, "structure_after_dft": {"cell_A": [[0.0, 5.155, 0.0], [-7.269, 0.0, 0.0], [0.0, 0.0, 30.723]], "symbols": ["Zr", "Zr", "S", "S", "S", "S", "S", "S", "Zr", "Zr", "S", "S", "S", "S", "S", "S", "Zn", "Zn", "Zn", "Cu", "Cu", "Cu", "Zn", "Zn", "Zn", "Cu", "Cu", "Cu", "Zn", "Zn", "Zn", "Cu", "Cu", "Cu", "Zn", "Zn", "Zn", "Cu", "Cu", "Cu", "Zn", "Zn", "Zn", "Cu", "Cu", "Cu"], "positions_A": [[-4.234, 0.862, 22.166], [-2.42, 3.432, 19.391], [-4.242, 2.272, 17.922], [-2.417, 1.89, 23.732], [-4.319, 4.324, 17.641], [-2.422, 4.972, 23.732], [-4.218, 3.442, 21.275], [-2.42, 6.009, 20.27], [-0.605, 0.846, 22.166], [1.215, 3.432, 19.434], [-0.52, 2.544, 17.64], [1.215, 1.89, 23.729], [-0.597, 4.596, 17.923], [1.215, 4.972, 23.729], [-0.621, 3.421, 21.275], [1.215, 6.009, 20.292], [-2.421, 3.433, 15.053], [0.007, -0.057, 15.168], [-4.849, 1.768, 15.167], [-2.42, 0.855, 15.054], [-0.032, 2.495, 15.212], [-4.81, 4.37, 15.212], [-3.635, 0.0, 13.157], [-1.212, 1.718, 13.157], [-6.058, 3.436, 13.157], [-3.635, 2.577, 13.113], [-1.212, 4.296, 13.113], [-6.058, 0.859, 13.113], [-4.846, 1.718, 11.103], [-2.423, 3.436, 11.103], [0.0, 0.0, 11.103], [-4.846, 4.296, 11.143], [-2.423, 0.859, 11.143], [0.0, 2.577, 11.143], [-6.058, 3.436, 9.124], [-3.635, 0.0, 9.124], [-1.212, 1.718, 9.124], [-6.058, 0.859, 9.077], [-3.635, 2.577, 9.077], [-1.212, 4.296, 9.077], [0.0, 0.0, 6.992], [-4.846, 1.718, 6.992], [-2.423, 3.436, 6.992], [0.0, 2.577, 7.146], [-4.846, 4.296, 7.146], [-2.423, 0.859, 7.146]]}}, {"contact_thickness": "6 planes", "contact_strains": [0.0242, 0.0213], "area_A2": 37.47, "weight": 0.5, "values": {"electron_barrier_eV": 0.035, "hole_barrier_eV": 1.989, "work_function_of_slab_underside_eV": 4.804, "vacuum_level_change_on_adding_sheet_eV": -0.137, "rigid_work_of_separation_J_per_m2": 0.61, "spacing_between_outer_planes_A": 2.631}, "largest_force_eV_per_A": 0.039, "structure_from_learned_potential": {"cell_A": [[0.0, 5.155, 0.0], [-7.269, 0.0, 0.0], [0.0, 0.0, 32.729]], "symbols": ["Zr", "Zr", "S", "S", "S", "S", "S", "S", "Zr", "Zr", "S", "S", "S", "S", "S", "S", "Zn", "Zn", "Zn", "Cu", "Cu", "Cu", "Zn", "Zn", "Zn", "Cu", "Cu", "Cu", "Zn", "Zn", "Zn", "Cu", "Cu", "Cu", "Zn", "Zn", "Zn", "Cu", "Cu", "Cu", "Zn", "Zn", "Zn", "Cu", "Cu", "Cu", "Zn", "Zn", "Zn", "Cu", "Cu", "Cu"], "positions_A": [[-10.313, 4.291, 24.179], [-8.492, 6.88, 21.439], [-10.231, 6.002, 19.612], [-8.499, 5.341, 25.72], [-10.299, 8.06, 19.928], [-8.49, 8.419, 25.725], [-10.33, 6.858, 23.236], [-8.49, 9.456, 22.289], [-6.672, 4.311, 24.181], [-4.859, 6.881, 21.391], [-6.69, 5.702, 19.918], [-4.855, 5.339, 25.726], [-6.755, 7.761, 19.614], [-4.862, 8.418, 25.729], [-6.652, 6.898, 23.238], [-4.859, 9.456, 22.26], [-2.434, 3.406, 17.221], [-0.024, 0.068, 17.225], [-4.861, 1.746, 17.125], [-2.467, 0.793, 17.232], [0.012, 2.682, 17.23], [-4.865, 4.324, 17.084], [-3.635, 0.0, 15.174], [-1.212, 1.718, 15.174], [-6.058, 3.436, 15.174], [-3.635, 2.577, 15.178], [-1.212, 4.296, 15.178], [-6.058, 0.859, 15.178], [-4.846, 1.718, 13.158], [-2.423, 3.436, 13.158], [0.0, 0.0, 13.158], [-4.846, 4.296, 13.147], [-2.423, 0.859, 13.147], [0.0, 2.577, 13.147], [-6.058, 3.436, 11.113], [-3.635, 0.0, 11.113], [-1.212, 1.718, 11.113], [-6.058, 0.859, 11.137], [-3.635, 2.577, 11.137], [-1.212, 4.296, 11.137], [0.0, 0.0, 9.112], [-4.846, 1.718, 9.112], [-2.423, 3.436, 9.112], [0.0, 2.577, 9.082], [-4.846, 4.296, 9.082], [-2.423, 0.859, 9.082], [-1.212, 1.718, 7.0], [-6.058, 3.436, 7.0], [-3.635, 0.0, 7.0], [-1.212, 4.296, 7.114], [-6.058, 0.859, 7.114], [-3.635, 2.577, 7.114]]}, "structure_after_dft": {"cell_A": [[0.0, 5.155, 0.0], [-7.269, 0.0, 0.0], [0.0, 0.0, 32.729]], "symbols": ["Zr", "Zr", "S", "S", "S", "S", "S", "S", "Zr", "Zr", "S", "S", "S", "S", "S", "S", "Zn", "Zn", "Zn", "Cu", "Cu", "Cu", "Zn", "Zn", "Zn", "Cu", "Cu", "Cu", "Zn", "Zn", "Zn", "Cu", "Cu", "Cu", "Zn", "Zn", "Zn", "Cu", "Cu", "Cu", "Zn", "Zn", "Zn", "Cu", "Cu", "Cu", "Zn", "Zn", "Zn", "Cu", "Cu", "Cu"], "positions_A": [[-10.311, 4.291, 24.18], [-8.491, 6.878, 21.449], [-10.221, 5.993, 19.645], [-8.492, 5.336, 25.741], [-10.302, 8.044, 19.941], [-8.49, 8.417, 25.741], [-10.328, 6.866, 23.289], [-8.491, 9.455, 22.306], [-6.671, 4.308, 24.18], [-4.856, 6.878, 21.403], [-6.679, 5.717, 19.939], [-4.854, 5.336, 25.745], [-6.76, 7.768, 19.648], [-4.859, 8.417, 25.744], [-6.654, 6.889, 23.288], [-4.856, 9.455, 22.282], [-2.423, 3.386, 17.187], [-0.004, 0.059, 17.187], [-4.85, 1.721, 17.084], [-2.462, 0.786, 17.221], [0.032, 2.66, 17.222], [-4.848, 4.297, 17.072], [-3.635, 0.0, 15.161], [-1.212, 1.718, 15.161], [-6.058, 3.436, 15.161], [-3.635, 2.577, 15.148], [-1.212, 4.296, 15.148], [-6.058, 0.859, 15.148], [-4.846, 1.718, 13.144], [-2.423, 3.436, 13.144], [0.0, 0.0, 13.144], [-4.846, 4.296, 13.137], [-2.423, 0.859, 13.137], [0.0, 2.577, 13.137], [-6.058, 3.436, 11.106], [-3.635, 0.0, 11.106], [-1.212, 1.718, 11.106], [-6.058, 0.859, 11.134], [-3.635, 2.577, 11.134], [-1.212, 4.296, 11.134], [0.0, 0.0, 9.116], [-4.846, 1.718, 9.116], [-2.423, 3.436, 9.116], [0.0, 2.577, 9.07], [-4.846, 4.296, 9.07], [-2.423, 0.859, 9.07], [-1.212, 1.718, 6.992], [-6.058, 3.436, 6.992], [-3.635, 0.0, 6.992], [-1.212, 4.296, 7.142], [-6.058, 0.859, 7.142], [-3.635, 2.577, 7.142]]}}], "notes_on_the_results": {"notes": ["in the slab's own method the sheet's conduction edge lies at −0.18 eV from the Fermi level, so with 0.1 eV of smearing electrons enter that band and hold the Fermi level there; the electron barrier uses HSE06's edge with its spin–orbit shift, which lies at +0.21 eV from that one", "some of the sheet's atoms lie about a bond's length from the contact's, so mixed states may lie in its gap"]}, "run_times": ["starting structure from the learned potential PET-MAD, 2 runs (46 to 52 atoms): 32 s each on 16 vCPUs (AMD EPYC, Intel Xeon).", "r²SCAN+rVV10 relaxation in our DFT code, 2 runs (46 to 52 atoms): 174 to 249 s each on 16 vCPUs (AMD EPYC).", "r²SCAN+rVV10 single point in our DFT code, 2 runs (46 to 52 atoms): 150 to 158 s each on 16 vCPUs (AMD EPYC).", "r²SCAN+rVV10 single points on the whole and its two parts in our DFT code, 2 runs (46 to 52 atoms): 110 to 140 s each on 16 vCPUs (AMD EPYC)."]}